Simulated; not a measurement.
{"formula": "Nd2Zn5Sn", "space_group": "Cmcm", "property": "phonon-limited electrical resistivity", "method": {"name": "Harmonic phonons and their coupling to the electrons by linear response in r²SCAN, without spin–orbit coupling, and then the Boltzmann equation, whose result our own script scales to the converged plasma energy", "program": "our DFT code", "known_error": "In our tests it gave 0.35 to 1.6 times the measured resistivities of 37 compounds, and typically 0.85 times, but no crystal in those tests has 4f moments."}, "notes": ["The mesh of phonons stands for a supercell 13 Å wide. The electrons' smearing of 0.4 eV, with which the phonons were calculated, can hide a weak charge-density wave. For the sums over the Fermi surface, the phonons and their coupling were interpolated onto a much denser mesh.", "The resistivity that is given without an axis is the inverse of the conductivity's mean over directions, the mean free path is a mean too, and the plasma energy a root mean square.", "The 4f moments of Nd, which would scatter the carriers too, are left out.", "In our tests on 20 superconductors, λ in r²SCAN was typically 1.5 times the value inferred from experiment.", "The remaining notes are on the crystal's structure and ground state.", "Nd is calculated as trivalent, with its 4f electrons held in the core, so their moment and levels are left out. Its PAW file is pslibrary's, regenerated with an added f projector that was set by agreement with VASP.", "The ground state's values with spin–orbit coupling are our DFT code's without it, plus the changes that VASP finds in r²SCAN, since our DFT code can't add it with our PAW files that hold 4f electrons in the core."], "caution": "Some of these results are doubtful; see the notes after them.", "values": {"resistivity_300K_microohm_cm": 56, "resistivity_by_axis_300K_microohm_cm": {"a": 34, "b": 130, "c": 64}, "resistivity_rise_300K_percent_per_K": 0.35, "resistivity_77K_microohm_cm": 11, "resistivity_of_8nm_wire_along_best_of_three_axes_300K_microohm_cm": 49, "current_weighted_mean_free_path_300K_nm": 5.4, "drude_lifetime_300K_fs": 9.6, "electronic_thermal_conductivity_by_wiedemann_franz_300K_W_per_m_K": 13, "plasma_energy_eV": 3.0, "plasma_energy_by_axis_eV": {"a": 3.9, "b": 2.0, "c": 2.8}, "root_mean_square_fermi_speed_1e6_m_per_s": 0.42, "states_of_both_spins_at_fermi_level_per_eV_per_atom": 0.4, "electron_phonon_coupling_lambda": 0.42, "transport_electron_phonon_coupling": 0.43, "phonon_energy_below_which_half_of_the_transport_coupling_lies_meV": 11, "phonon_energy_below_which_half_of_the_resistivity_at_77K_lies_meV": 10}, "structure": {"cell": {"a": 4.43, "b": 16.484, "c": 9.015}, "sites": [["Nd", "4a", 0, 0, 0], ["Nd", "4c", 0, 0.2053, 0.25], ["Zn", "4c", 0, 0.3943, 0.25], ["Zn", "8f", 0, 0.1855, 0.6092], ["Zn", "8f", 0, 0.3433, 0.5154], ["Sn", "4c", 0, 0.5549, 0.25]], "relaxed_in": "r²SCAN", "starting_structure": "a measured one from the Crystallography Open Database"}, "ground_state": {"method": "r²SCAN", "program": "our DFT code", "energy_above_hull_meV_per_atom": 0, "magnetic_order_without_4f_moments": "none"}, "notes_on_the_results": {"notes": ["In μΩ cm, the resistivity is 1207 times the transport coupling, λ_tr, over the square of the plasma energy in eV, times 0.98 for how fully 300 K excites the phonons, and times 1.01 for the rest: the current favours the states that scatter least, and the bands change within kT of the Fermi level. The rise with temperature and the value at 77 K are by Ziman's formula, which at 77 K lay 10 to 80% above the full Boltzmann equation in our tests.", "The wire is a square one along a, the best of three directions at right angles, whose walls scatter every electron diffusely. Wires in other directions may differ: in our two tests on cubic metals, they gave up to 7% more in NiAl, and about twice as much in ReO₃.", "The mean free path isn't scaled to the converged plasma energy, and its convergence with the mesh for the Fermi surface wasn't checked. With an eighth of the points on the mesh for the Fermi surface, the resistivity comes out within 1%, and the wire's differs by 1%. The full mesh's density of states is within 3% of the converged one. The phonons' own mesh wasn't refined. At q = (0, 0, 0.5), q = (0, 1, 0), q = (0.5, 0.5, 0) and q = (0.5, 0.5, 0.5) in the reciprocal axes of the cell that is given, where a distortion would double the primitive cell, the phonons are merely interpolated, so an instability there could be missed."]}, "run_times": {"this_property": ["Our DFT code, r²SCAN single point (16 atoms, 45 k-points): 8 s on 4 vCPUs (Intel Xeon).", "Our DFT code, r²SCAN single point (16 atoms, 270 k-points): 27 s on 16 vCPUs (Intel Xeon).", "Our DFT code, r²SCAN relaxation (16 atoms, 108 k-points, 2 steps): 21 s on 16 vCPUs (Intel Xeon).", "Our DFT code, r²SCAN DFPT electron–phonon coupling with its ground state, Boltzmann resistivity and Eliashberg equations (16 atoms, 162 k-points, 6-point q-mesh, 1,296-point fine k- and q-mesh): 1.8 h on 60 vCPUs (Intel Xeon).", "Together these used 106 vCPU-hours."]}}